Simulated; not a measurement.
{"property": "core-level binding energies and their shifts (XPS)", "surface": "bare Ir(111)", "species": "What this step leaves on the surface.", "step": "Ligand's decomposition on a metal, on bare Ir(111): first OH is adsorbed alone; and in this step it breaks at its O–H bond", "equation": "OH* → O* + H*", "notation": "A star marks what is bound to the surface.", "molecules": ["H₂O, water"], "series": ["Core levels after a step on several surfaces: first OH is adsorbed alone; and in this step it breaks at its O–H bond, changing the surface"], "slab": "The slab was cut from the bulk crystal, with 4 atomic layers. The lowest 2 are held at the bulk's places. Here its cell has 64 Ir, O and H in all, on 1.02 nm², which makes 0.98 of the added species per nm².", "definition": "A binding energy is the energy that takes one electron out of that atom's core shell, with the other electrons relaxed and the nuclei held, as in the main line of an X-ray photoelectron spectrum (XPS). It counts from the Fermi level. For a shift from a gas, the clean face's work function is added. A shift is this line less the other, so that a positive one is a higher binding energy. Its initial-state part is the change in the depth of the shell's Kohn–Sham level without a hole, and its final-state part is the rest, which is negative where the hole is better screened. Satellites, multiplets and vibrations are left out.", "method": "Plane-wave PAW DFT in VASP 6.6.1, in r²SCAN, RPBE and PBEsol, all on that one structure, with a cutoff of 450 eV, real-space projectors, Gaussian smearing of 0.15 eV, a shifted 3×3 mesh, and the Coulomb kernel cut off across the vacuum. The PAW files are Ir, O and H. Each energy is the difference of two self-consistent total energies, with and without the hole (ΔSCF). The hole is spherical and has no spin, and the rest of the core is frozen. The runs have no spin. The electron goes to the Fermi level. Our own classical correction, for a charge and its mirror image with the calculated dipole, takes out the repulsion of the hole's periodic images. Charges are Bader's, from critic2, and count the hole's own. They're only a rough guide to a shift, since a hole makes its atom's basin swell, and the border between two atoms of one element moves easily. So a species' gain of Bader electrons overstates what the hole draws from the slab, most of all where its atom is bonded to the surface. A bond here is a distance within about 0.4 Å of the sum of two covalent radii.", "scale": "The calculation gives only differences, so each functional is made to match one measured line of each element, which no shift depends on: O 1s at 539.9 eV in H2O gas (as given by Ozaki et al., 2016); Ir 4f7/2 at 60.8 eV from the Fermi level in iridium (as given by the X-Ray Data Booklet).", "known_errors": "Our lab check was on faces of metals, clean and with atoms or small molecules. r²SCAN missed 19 measured shifts of the substrate's own top atoms by 0.07 eV on average, or 20% of their mean size (RPBE by 0.06 eV and PBEsol by 0.06 eV), and by 0.1 at most, and had the right sign in 15 of the 15 of 0.2 eV or more. It missed 34 binding energies by 0.20 eV on average, or 0.05% (RPBE by 0.26 eV and PBEsol by 0.27 eV), and by 0.7 at most. In a change of those from one species or surface to another it missed by 0.29 eV, or 23% of the changes' mean size. That met our own marks. On the molecules by which we chose the PAW files, r²SCAN's shifts differed on average from those of all-electron PySCF, whose whole core relaxes, by 0.03 eV for O (2%; 8 molecules; 0.05 eV in the final-state part alone). No all-electron calculation has tested the frozen core of Ir. In tests on Al, Cu or Ru, a line moved by 0.02 eV on average and 0.07 at most with the holes twice as far apart, at the same coverage (6 holes, in PBEsol); by 0.01 eV on average and 0.02 at most with a finer k-mesh (6 holes, in PBEsol); by 0.04 eV on average and 0.14 at most with a cutoff of 600 eV and exact projectors (6 holes, in r²SCAN). At the top of a tall species the holes' distance moved one by 0.11 eV. No thicker slab of a metal was tested. No shift of a surface species from a free molecule was checked against measurements, and such a one also has the error of the face's vacuum level. The lines are for this coverage, and include the field of the species in the other cells. In three PBEsol tests outside metals, a quarter of the coverage moved a line by 0.14 to 0.37 eV, or 14 to 27% of the species' change to the vacuum level. A line also depends on its structure: bonds 0.02 Å shorter moved one molecule's Hf 4f by 0.22 eV.", "substrate": {"about": "Its own lines are of a hole in a supercell of 64 atoms of the bulk crystal, at the slab's calculated lattice. The scales' crystals have lattices of their own, so even a pure metal's line can differ a little from the one that sets its scale.", "binding_energy_eV": {"Ir 4f7/2": {"r²SCAN": 60.81, "RPBE": 60.81, "PBEsol": 60.81}}, "clean_face's_work_function_eV": {"r²SCAN": 5.56, "RPBE": 5.35, "PBEsol": 5.64}, "work_function_with_the_species_in_r²SCAN_eV": 5.63}, "lines": [{"line": "O 1s", "atom": "O1", "which_is": "O, bonded to 3 Ir of the surface", "atoms_like_it_with_itself": 1, "bond_lengths_ang": {"surface Ir": [2.03, 2.04, 2.04]}, "height_over_the_clean_face's_outermost_heavy_atom_ang": 1.3, "binding_energy_eV": {"r²SCAN": 530.12, "RPBE": 530.28, "PBEsol": 530.49}, "shifts": [{"from": "free H2O's O bonded to 2 H", "eV": {"r²SCAN": -4.22, "RPBE": -4.27, "PBEsol": -3.77}, "initial-state_part_in_r²SCAN_eV": 2.42, "final-state_part_in_r²SCAN_eV": -6.64}], "in_r²SCAN": {"bader_charge_without_and_with_the_hole_e": [-0.77, -0.62], "species'_gain_of_bader_electrons_with_the_hole": 0.85, "correction_for_the_hole's_images_already_included_eV": 0.0}}, {"line": "Ir 4f7/2", "atom": "Ir2", "which_is": "surface Ir bonded to 9 Ir, and to O of the species", "atoms_like_it_with_itself": 3, "bond_lengths_ang": {"Ir": "2.68 to 2.77", "species O": [2.04]}, "height_over_the_clean_face's_outermost_heavy_atom_ang": 0.1, "binding_energy_eV": {"r²SCAN": 60.58, "RPBE": 60.59, "PBEsol": 60.6}, "shifts": [{"from": "the substrate's own line", "eV": {"r²SCAN": -0.23, "RPBE": -0.22, "PBEsol": -0.21}, "initial-state_part_in_r²SCAN_eV": -0.24, "final-state_part_in_r²SCAN_eV": 0.01}], "in_r²SCAN": {"bader_charge_without_and_with_the_hole_e": [0.19, 0.03], "correction_for_the_hole's_images_already_included_eV": 0.0}}, {"line": "Ir 4f7/2", "atom": "Ir3", "which_is": "surface Ir bonded to H and 9 Ir", "atoms_like_it_with_itself": 1, "bond_lengths_ang": {"H": [1.58], "Ir": "2.68 to 2.77"}, "height_over_the_clean_face's_outermost_heavy_atom_ang": 0.1, "binding_energy_eV": {"r²SCAN": 60.49, "RPBE": 60.49, "PBEsol": 60.47}, "shifts": [{"from": "the substrate's own line", "eV": {"r²SCAN": -0.32, "RPBE": -0.32, "PBEsol": -0.34}, "initial-state_part_in_r²SCAN_eV": -0.49, "final-state_part_in_r²SCAN_eV": 0.17}], "in_r²SCAN": {"bader_charge_without_and_with_the_hole_e": [-0.03, -0.22], "correction_for_the_hole's_images_already_included_eV": 0.0}}], "agreement_of_the_functionals": {"shifts_whose_sign_they_agree_on": 3, "shifts_whose_sign_they_disagree_on": 0, "their_mean_span": "0.18 eV, or 11% of the shifts' mean size"}, "clean_face's_top_atoms'_binding_energies_in_r²SCAN_eV": ["Ir bonded to 9 Ir, 0.0 Å deep: 60.34", "Ir bonded to 12 Ir, 2.2 Å deep: 60.96"], "structure": {"about": "In Å, with z along the outward normal. The atoms with lines are numbered, and the rest of the species and the slab's nearest atoms follow.", "cell_ang": [[10.844, 0.0, 0.0], [-5.422, 9.391, 0.0], [0.0, 0.0, 19.0]], "atoms": ["O1 0.00 0.00 0.00", "Ir2 0.00 -1.60 -1.26", "Ir3 -2.76 -1.59 -1.25", "H -2.72 -1.57 0.34", "Ir 1.38 0.80 -1.26", "Ir -1.38 0.80 -1.26", "Ir 1.35 -3.91 -1.34", "Ir -4.08 -3.93 -1.33", "Ir -5.44 -1.56 -1.33", "Ir -0.02 -3.11 -3.49", "Ir -1.35 -3.92 -1.34", "Ir -4.07 0.79 -1.34", "Ir -2.72 -3.12 -3.50", "Ir -4.07 -0.79 -3.50", "Ir 1.34 -0.78 -3.51", "Ir -1.37 -0.79 -3.50", "Ir 2.75 -1.59 -1.33", "Ir -5.43 -6.21 -1.33"]}, "run_times": ["the ground state of a slab in VASP, in PBEsol and then RPBE and then r²SCAN (66 atoms): 2,807 s on 16 vCPUs (AMD EPYC).", "a core hole of a slab in VASP, in PBEsol and then RPBE and then r²SCAN, 3 runs (66 atoms): 1,791 to 3,708 s each on 16 vCPUs (AMD EPYC, Intel Xeon)."]}